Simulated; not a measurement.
{"formula": "LaCo2Al2B", "space_group": "P4/mmm", "property": "plasma frequency and Fermi velocity", "method": {"name": "r²SCAN", "program": "The DFT code and BoltzTraP2 26.3.1", "known_error": "In our tests on 28 metals, its plasma frequencies missed the measured ones by 13% in the median and were mostly too high, most of all in the magnets Fe and FeSn, at 1.7 and 2.6 times the measured."}, "notes": ["BoltzTraP2 interpolated the bands from 220 irreducible k-points. The sums over the Fermi surface are at 300 K, without spin–orbit coupling. The plasma frequency is Drude's, unscreened. All electrons are taken to have one mean free path λ, which isn't calculated. Correlations that make electrons heavier are left out.", "These are the figures of the magnetic order that is given, and can change much with that order.", "The remaining notes are on the crystal's structure and ground state.", "r²SCAN puts the magnetic metals Cr, Fe and Co too low in energy beside many of their compounds, so one that has been made can seem unstable, most of all where that element is among its competing phases.", "r²SCAN can give a metal moments that are too large, or that the real one lacks, and can choose the wrong order."], "caution": "The crystal's structure or ground state is in some doubt; see the notes after the results.", "structure": {"cell": {"a": 4, "c": 5.732}, "sites": [["La", "1a", 0, 0, 0], ["Co", "2e", 0, 0.5, 0.5], ["Al", "2h", 0.5, 0.5, 0.2591], ["B", "1b", 0, 0, 0.5]], "relaxed_in": "r²SCAN", "starting_structure": "a calculated one from the Alexandria database"}, "values": {"plasma_frequency_eV": 3.4, "rms_fermi_velocity_1e5_m_per_s": 4.05, "resistivity_times_mean_free_path_1e-16_ohm_m2": 18.7, "lowest_plasma_frequency_eV": 3.02, "highest_plasma_frequency_eV": 3.58, "resistivity_times_mean_free_path_along_best_axis_1e-16_ohm_m2": 17.5, "resistivity_times_mean_free_path_along_worst_axis_1e-16_ohm_m2": 21.7, "spin_polarisation_of_current_percent": 57}, "ground_state": {"method": "r²SCAN", "program": "dft", "energy_above_hull_meV_per_atom": 104, "magnetic_order": "ferromagnetic", "kind_of_order_is_decided_in_this_method": false}, "notes_on_the_results": {"notes": ["The plasma frequency is 3.58 eV in the ab plane and 3.02 along c, with a root mean square of 3.40.", "The resistivity times λ is 17.5 × 10⁻¹⁶ Ω m² in the ab plane and 21.7 along c, with a harmonic mean of 18.7.", "The mean plasma frequency is 3.01 eV for the majority spin and 1.58 eV for the minority spin, which add in squares. In these sums the two spins have 0.26 and 0.15 states per eV and atom, with root-mean-square velocities of 4.50 and 3.11 × 10⁵ m/s. With one relaxation time, the current's spin polarisation is 57%, in favour of the majority spin.", "The remaining notes are on the crystal's structure and ground state.", "The magnetic order is undecided, since the lowest states are too close to rank with confidence."]}, "run_times": {"this_property": ["r²SCAN single point with band energies, 3 runs (6 atoms, 1,176 k-points, spin-polarised): from 11 s (bands at 90 k-points) to 20 s (bands at 320 k-points) on 16 vCPUs (Intel Xeon), summing to 46 s.", "BoltzTraP2, band interpolation and Boltzmann transport, 2 runs (6 atoms, 5 bands): 5 s (220 irreducible k-points) and 6 s (90 irreducible k-points) on 4 vCPUs (Intel Xeon).", "Together these used 13 vCPU-minutes."]}}